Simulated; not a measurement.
{"formula": "SrCN2", "space_group": "Pnma", "property": "point defect", "of": {"defect": "Sr vacancy"}, "method": {"name": "HSE06 supercell at one k-point, with the atoms held where r²SCAN left them after a search in PBEsol, and corrected for its size", "program": "VASP 6.6.1, with our DFT code for the band gap and the permittivities, and pydefect 0.10.1 for the correction", "known_error": "This sort of defect wasn't checked systematically, but donors' levels deeper than 0.1 eV were 0.3 eV from measured ones on average, and anion vacancies' 0.5 eV; it binds localised holes less deeply than our study in r²SCAN, by up to 2 eV in the widest gaps."}, "notes": ["Charges from +4 to −2 were calculated, in a supercell of 64 atoms whose images lie 9.6 Å apart. There, at one mean-value k-point, away from Γ, VASP relaxed 37 defect structures with PBEsol, and then, with r²SCAN, the best at each charge that the defect held. A relaxation stops, often at its first step in the second functional, once it is predicted to gain under 4 meV more in the first or 8 meV in the second, and that gain is counted. One that runs out of steps may have up to 50 meV left. The size correction (after Kumagai and Oba) uses a static permittivity of 6.3 to 8.7 by axis.", "Only the nearest neighbours are listed, so longer bonds may be left out.", "The remaining notes are on the crystal's structure and ground state.", "The gap in r²SCAN is typically 20 to 30% too narrow, by our tests."], "caution": "Some of these results are doubtful; see the notes after them.", "values": {"host_band_gap_eV": 4.84, "stable_charges": [0, -2], "further_charges_may_be_stable": true, "transition_levels": [{"charges": "0/-2", "above_valence_band_eV": 1.51, "below_conduction_band_eV": 3.32}]}, "structure": {"cell": {"a": 12.448, "b": 3.966, "c": 5.401}, "sites": [["Sr", "4c", 0.1308, 0.25, 0.1131], ["C", "4c", 0.377, 0.25, 0.1143], ["N", "4c", 0.3274, 0.25, 0.9168], ["N", "4c", 0.4234, 0.25, 0.3151]], "relaxed_in": "r²SCAN", "starting_structure": "a calculated one from the Materials Project"}, "ground_state": {"method": "r²SCAN", "program": "our DFT code", "energy_above_hull_meV_per_atom": 0, "magnetic_order": "none"}, "notes_on_the_results": {"notes": ["VASP then ran HSE06 on four of the defect's structures and on the perfect cell, with the atoms held. Those are the states that were stable in r²SCAN or might become so, and the hybrid hasn't tested any other charge. The valence-band top is the perfect cell's highest level, moved by r²SCAN's step from its k-point to the true top, and the gap of 4.8 eV is HSE06's by our DFT code.", "As the Fermi level rises through the gap, the defect's charge goes from 0 to −2. (0/−2) lies 1.51 eV above the valence-band top and 3.32 eV below the conduction-band bottom. It takes more than one electron at once (negative U), and there the charge −1 lies 0.43 eV higher. No positive state was found to be stable in the gap (though the crossing (+2/0) lies only 0.05 eV inside the valence band).", "Counting from the valence-band top, the study from r²SCAN's energies, in the same gap, has (0/−1) unsettled at 0.89 eV; (−1/−2) at 1.90 eV. That study's energy at a charge of −1 isn't plain r²SCAN's, whose self-interaction tends to spread a carrier. The trapped hole's energy is taken from its orbital, as calculated in the same structure without that carrier.", "At a charge of −2, its 6 nearest N (at first 2.61 to 2.67 Å away) move about 0.45 Å outwards, and its nearest C (at first 3.06 Å away) moves about 0.2 Å outwards. At a charge of 0, one N atom nearby moves 2.7 Å, into the empty site, and then has 1 N at 1.11 Å, while one other N atom moves 2.0 Å towards the site.", "At a charge of +2, HSE06 leaves a force of 1.4 eV/Å, net of any in the perfect cell, on an atom of a localised state that misses being stable by 0.10 eV, so that state might gain up to some tenths of an eV by relaxing. With self-interaction taken out, the study in r²SCAN traps a hole 1.90 eV from the valence-band top, at a charge of −1. Methods can differ by half an eV or more on such a carrier, even on one structure.", "At a charge of +4 and +2 at least one starting structure didn't settle, or rearranged the whole cell, and is left out. At a charge of 0 or above, the vacancy's holes can bond the anions around it in many ways. So further starting structures brought those anions together, or moved one towards the empty site. The most promising new structures, if any, were also relaxed in r²SCAN, and count where it finds them clearly lower. A still lower one isn't ruled out. At a charge of +1, r²SCAN's own state would be stable. It is left out, since this method can't put a further hole's energy on the same footing as the trapped first one's, so the defect may well turn positive.", "HSE06 often makes so wide a gap too narrow, by a few tenths of an eV or, in the widest, by over 2 eV, so levels may lie further from one edge or both than is given, and one just inside the true gap may be missed."]}, "run_times": {"this_property": ["Our DFT code, r²SCAN single point (16 atoms, 40 k-points): 4 s on 4 vCPUs (Intel Xeon 6975P-C).", "Our DFT code, HSE06 single point with band energies (16 atoms, 30 k-points, bands at 4 k-points): 36 s on 16 vCPUs (AMD EPYC).", "Our DFT code, r²SCAN single point with band energies (16 atoms, 72 k-points, bands at 4 k-points): 8 s on 4 vCPUs (AMD EPYC 9R45).", "Our DFT code, r²SCAN DFPT Γ-point phonons, permittivity and Born charges with their ground state (16 atoms, 40 k-points, further k-points of its own for the field's response): 26 s on 16 vCPUs (AMD EPYC).", "pydefect, finite-size charge corrections, 45 runs: 1 to 6 s each on 4 vCPUs, summing to 2.0 min.", "Its runs, timed or not, include those on the perfect crystal, and the semilocal search for the defect's structures."]}}